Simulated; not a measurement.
{"material": "amorphous SiO₂/largely crystalline HfO₂ with an oxide layer of 50% Dy and 50% Mg", "family": "dipole layers between amorphous silica and largely crystalline hafnia", "design": {"dopant": "Mg", "codopant": "Dy", "share": 50}, "added_cations_1e14_per_cm2": {"Dy": 3.63, "Mg": 3.63}, "method": "Learned potentials made this structure. NEP89 quenched the two films, and PET-MAD relaxed them, and then, with every mass set to 25 u, melted the middle of the stack at 5000 K, held it at 3200 K for 4.5 ps, cooled it to 1400 K in 9 ps and then to 100 K, and relaxed it. r²SCAN in our DFT code at 500 eV (PAW, Γ point, dipole correction) then relaxed it for up to 12 steps, towards 0.12 eV/Å. Atoms tagged 0 stayed where the potentials put them, and those tagged 2 moved as one body. The undoped stacks' and crystalline oxides' values were calculated beforehand in our DFT code, with the same PAW files. A threshold shift is the vacuum step of a blank, which is the same stack with a layer of HfO₂, less this stack's. The learned potential is poor for open 4f shells, so it melted Y in place of Dy, and only the DFT relaxation tells the two apart. There Dy is trivalent, with its 4f electrons held in the core, so their levels are left out of the gap.", "check_against_measurements": "This method missed its check: for six elements, differences between mean shifts were 0.32 V off, where 0.25 was allowed and predicting no change gives 0.44. That supports a large change's direction, and not its size. The other quantities are unchecked. Measured with Dy alone, in other stacks: about −0.25 V from a 1 nm cap, of which an unknown share reached the interface (Van Elshocht et al., Journal of Vacuum Science and Technology B 27, 209, 2009).", "limits": "There is no silicon channel, gate metal or fixed charge, and the layer was put at the interface by hand. The potentials have no explicit long-range electrostatics. PET-MAD's energies favour large dipoles more than r²SCAN's do, so it probably exaggerates differences between layers. The slab's free faces can set its gap. The melt's height is fixed by an assumed volume for each oxide, which the added thickness mostly repeats.", "note": "This is one small glass. Its step scatters from glass to glass by 0.6 to 1.2 V, depending on the layer, so only the mean of many is a prediction. A state's shares are as our DFT code divides it among the atoms, and another division would give other shares.", "caution": "Some of these results are doubtful; see the notes after them.", "zero_of_the_shifts": "The blank only adds HfO₂ to HfO₂, which should shift nothing, yet its vacuum step lies 0.26 ± 0.05 V from that of the stack with no layer, for an unknown cause. So the zero of these shifts is unsure by about that much, and those from the blank were mostly more negative than the measured ones.", "threshold_shift_of_all_cells_V": {"mean": -0.388, "standard_error": 0.078, "cells": 128, "mean_from_the_stack_with_no_layer": -0.124}, "r2SCAN": {"vacuum_step_hafnia_less_silica_eV": -0.128, "slab_gap_eV": 3.879, "highest_filled_state_shares": {"O": 0.95, "Si": 0.0, "Hf": 0.05, "Dy": 0.0, "Mg": 0.0}, "lowest_empty_state_shares": {"O": 0.62, "Si": 0.08, "Hf": 0.11, "Dy": 0.14, "Mg": 0.04}, "threshold_shift_V": -1.211, "largest_force_left_eV_per_angstrom": 0.11, "dopants": {"Dy": {"effective_coordination_number": 5.07, "oxygen_bond_angstrom": 2.251, "share_of_its_oxygens_on_Si": 0.5, "share_of_its_oxygens_on_Hf": 0.56}, "Mg": {"effective_coordination_number": 4.25, "oxygen_bond_angstrom": 1.975, "share_of_its_oxygens_on_Si": 0.47, "share_of_its_oxygens_on_Hf": 0.6}}, "Si_O_Si_bridges": 42, "oxygens_on_one_Si": 12, "O_O_bonds": 0}, "structure_from_the_learned_potentials": {"cell_angstrom": [10.5, 10.5, 29.0], "elements": "O Si O O O O Si O O O Si O O O Si O O Si O Si O Si O O O Si O Si Si O Si Si O O O O Si O O O O O Si O O O O O Si Si Si Si O O O O O O O O Si O O Si Si Si O O Si O Si O Hf O O O Hf Hf Hf O O O Hf Hf O O O Hf Hf O O Hf O O O O Hf O O Hf Hf Hf O O O O O O Hf O Hf O O O O O Hf O Hf Hf O Hf O Hf O O O O O O Hf O Hf O O O O O Hf Hf O O O O Dy O O O Mg O Dy Dy O O Dy O Mg Mg O O Mg O", "tags": "101011110110010110111010100010111101110000100001001010100100000101101100222222211122122112121111122112221122211121212121212121212211221212111211111111111111111111", "positions_angstrom": [[6.0, 3.477, 13.636], [9.276, 6.598, 9.028], [1.339, 10.303, 10.592], [2.996, 5.014, 5.311], [9.657, 1.136, 9.941], [2.721, 9.427, 16.255], [2.344, 6.04, 11.702], [8.166, 8.431, 12.604], [1.563, 6.036, 7.042], [8.964, 6.483, 10.648], [0.349, 1.011, 11.005], [9.256, 2.443, 7.596], [2.486, 1.594, 9.036], [5.686, 5.995, 12.787], [8.118, 1.306, 7.485], [7.818, 9.815, 10.48], [3.728, 6.794, 11.311], [5.619, 5.34, 8.582], [3.661, 0.43, 11.436], [2.831, 0.323, 10.065], [9.805, 6.023, 15.908], [3.418, 9.474, 7.566], [3.733, 8.924, 13.438], [8.483, 7.932, 8.51], [4.655, 0.884, 13.739], [4.455, 5.193, 6.014], [5.246, 6.572, 5.652], [1.819, 4.564, 6.379], [8.923, 1.502, 13.072], [4.248, 5.209, 7.672], [4.395, 10.169, 12.71], [0.971, 3.825, 10.452], [1.664, 6.578, 15.14], [2.174, 4.871, 10.535], [0.328, 7.123, 8.975], [6.155, 7.763, 10.899], [7.037, 8.911, 11.606], [1.176, 2.365, 11.196], [0.644, 3.569, 8.883], [4.739, 2.2, 7.728], [10.146, 8.079, 6.601], [4.772, 8.794, 6.99], [9.318, 5.539, 11.97], [6.522, 4.073, 8.063], [7.016, 1.912, 6.451], [3.622, 9.763, 9.168], [6.17, 6.789, 8.11], [7.865, 1.702, 11.702], [5.922, 2.996, 6.972], [5.887, 7.631, 6.737], [8.085, 0.873, 10.261], [8.675, 8.676, 7.084], [5.957, 9.984, 12.213], [8.685, 10.321, 7.133], [10.094, 0.45, 12.39], [0.257, 4.085, 6.276], [2.465, 3.141, 6.9], [1.249, 7.202, 11.714], [2.119, 8.528, 7.419], [7.323, 1.287, 8.9], [10.026, 3.853, 7.729], [3.101, 0.407, 6.832], [5.366, 3.873, 5.712], [5.286, 6.466, 11.3], [0.922, 7.451, 7.481], [6.702, 4.91, 13.454], [7.977, 4.834, 12.464], [9.201, 5.213, 8.13], [0.081, 6.868, 14.805], [5.545, 5.302, 10.18], [3.167, 1.871, 7.58], [7.318, 8.254, 6.247], [9.577, 2.471, 22.159], [8.222, 9.475, 23.62], [2.971, 5.971, 23.629], [8.222, 5.971, 23.621], [9.59, 5.97, 22.152], [6.92, 4.219, 23.258], [9.59, 9.472, 22.15], [6.82, 5.84, 19.942], [5.661, 2.189, 16.322], [8.884, 1.223, 17.626], [1.675, 7.721, 23.259], [6.927, 7.722, 23.25], [9.448, 5.981, 19.963], [8.163, 0.735, 21.669], [5.772, 2.473, 23.687], [0.085, 2.535, 17.733], [8.009, 7.612, 19.579], [2.914, 4.214, 21.678], [1.63, 2.573, 19.039], [1.667, 0.723, 23.266], [9.276, 4.176, 17.853], [0.308, 7.985, 17.725], [6.466, 0.36, 18.412], [6.99, 5.338, 14.977], [4.932, 9.356, 18.103], [0.52, 2.471, 23.689], [5.442, 4.219, 21.874], [5.327, 2.499, 18.363], [2.788, 4.255, 19.567], [4.338, 5.972, 22.157], [0.194, 4.219, 21.876], [5.782, 5.976, 23.679], [3.981, 9.697, 19.887], [9.413, 2.486, 19.942], [2.926, 7.724, 21.675], [5.441, 0.725, 21.874], [4.325, 2.473, 22.166], [0.597, 1.052, 16.247], [2.714, 0.779, 19.586], [4.088, 5.835, 20.031], [5.783, 9.47, 23.68], [8.29, 6.777, 17.817], [5.452, 7.723, 21.863], [3.906, 0.949, 17.917], [6.92, 0.724, 23.258], [6.859, 2.597, 19.644], [4.337, 9.473, 22.158], [0.903, 9.646, 16.909], [2.963, 2.474, 23.647], [2.428, 4.577, 14.952], [8.164, 4.212, 21.67], [8.034, 4.268, 19.512], [0.53, 5.975, 23.683], [6.184, 8.105, 19.003], [2.971, 9.474, 23.631], [4.058, 2.442, 20.046], [0.194, 0.726, 21.875], [2.912, 0.735, 21.68], [5.335, 6.036, 18.538], [5.463, 9.779, 16.139], [1.669, 4.218, 23.265], [8.214, 2.473, 23.638], [0.89, 3.72, 16.267], [0.204, 7.722, 21.866], [6.576, 4.47, 17.71], [8.177, 7.724, 21.665], [8.152, 0.865, 19.503], [10.346, 6.128, 17.976], [8.867, 9.485, 19.883], [0.53, 9.469, 23.682], [1.471, 5.365, 18.727], [1.195, 10.446, 18.671], [7.177, 0.601, 16.209], [4.112, 5.343, 15.475], [2.413, 5.144, 13.059], [10.481, 8.496, 14.688], [6.242, 1.683, 13.047], [2.666, 2.603, 14.707], [10.3, 8.558, 12.441], [3.716, 0.92, 15.664], [9.945, 6.338, 13.297], [7.843, 0.9, 14.1], [3.728, 7.651, 15.274], [4.41, 7.456, 17.378], [8.073, 5.323, 16.512], [0.73, 2.319, 14.826], [10.239, 4.407, 11.318], [9.776, 2.668, 13.661], [5.591, 4.062, 15.662], [4.146, 4.163, 18.067]]}, "structure_after_r2SCAN": {"cell_angstrom": [10.5, 10.5, 29.0], "elements": "O Si O O O O Si O O O Si O O O Si O O Si O Si O Si O O O Si O Si Si O Si Si O O O O Si O O O O O Si O O O O O Si Si Si Si O O O O O O O O Si O O Si Si Si O O Si O Si O Hf O O O Hf Hf Hf O O O Hf Hf O O O Hf Hf O O Hf O O O O Hf O O Hf Hf Hf O O O O O O Hf O Hf O O O O O Hf O Hf Hf O Hf O Hf O O O O O O Hf O Hf O O O O O Hf Hf O O O O Dy O O O Mg O Dy Dy O O Dy O Mg Mg O O Mg O", "tags": "101011110110010110111010100010111101110000100001001010100100000101101100222222211122122112121111122112221122211121212121212121212211221212111211111111111111111111", "positions_angstrom": [[5.785, 3.586, 13.482], [9.276, 6.598, 9.028], [1.329, 10.349, 10.629], [2.996, 5.014, 5.311], [9.656, 1.136, 9.948], [2.321, 9.556, 16.055], [2.246, 6.149, 11.664], [7.964, 8.353, 12.628], [1.563, 6.036, 7.042], [8.918, 6.539, 10.629], [0.327, 1.049, 11.044], [9.256, 2.443, 7.596], [2.486, 1.594, 9.036], [5.535, 6.137, 12.708], [8.118, 1.306, 7.485], [7.868, 9.802, 10.531], [3.609, 6.897, 11.165], [5.619, 5.34, 8.582], [3.665, 0.57, 11.388], [2.814, 0.335, 10.057], [9.521, 6.137, 15.841], [3.418, 9.474, 7.566], [3.546, 9.071, 13.349], [8.483, 7.932, 8.51], [4.644, 0.944, 13.707], [4.455, 5.193, 6.014], [5.246, 6.572, 5.652], [1.819, 4.564, 6.379], [8.789, 1.568, 13.023], [4.248, 5.209, 7.672], [4.335, 10.255, 12.664], [0.899, 3.862, 10.461], [1.427, 6.63, 15.091], [2.063, 4.943, 10.54], [0.328, 7.123, 8.975], [6.061, 7.821, 10.762], [6.937, 8.911, 11.569], [1.136, 2.418, 11.219], [0.644, 3.569, 8.883], [4.739, 2.2, 7.728], [10.146, 8.079, 6.601], [4.772, 8.794, 6.99], [9.187, 5.535, 11.926], [6.522, 4.073, 8.063], [7.016, 1.912, 6.451], [3.622, 9.763, 9.168], [6.17, 6.789, 8.11], [7.779, 1.737, 11.628], [5.922, 2.996, 6.972], [5.887, 7.631, 6.737], [8.084, 0.866, 10.254], [8.675, 8.676, 7.084], [5.868, 10.002, 12.131], [8.685, 10.321, 7.133], [10.01, 0.506, 12.408], [0.257, 4.085, 6.276], [2.465, 3.141, 6.9], [1.138, 7.293, 11.692], [2.119, 8.528, 7.419], [7.323, 1.287, 8.9], [10.026, 3.853, 7.729], [3.101, 0.407, 6.832], [5.366, 3.873, 5.712], [5.163, 6.556, 11.206], [0.922, 7.451, 7.481], [6.52, 5.004, 13.334], [7.794, 4.89, 12.341], [9.201, 5.213, 8.13], [-0.143, 6.908, 14.742], [5.47, 5.324, 10.168], [3.167, 1.871, 7.58], [7.318, 8.254, 6.247], [9.041, 2.596, 22.007], [7.686, 9.6, 23.468], [2.436, 6.096, 23.478], [7.686, 6.096, 23.469], [9.054, 6.095, 22.001], [6.385, 4.344, 23.107], [9.054, 9.597, 21.999], [6.367, 5.937, 19.751], [5.296, 2.256, 16.188], [8.408, 1.354, 17.482], [1.139, 7.846, 23.108], [6.391, 7.847, 23.099], [8.973, 6.116, 19.818], [7.628, 0.86, 21.518], [5.236, 2.598, 23.536], [-0.334, 2.62, 17.552], [7.522, 7.741, 19.438], [2.378, 4.339, 21.527], [1.15, 2.732, 18.91], [1.132, 0.848, 23.115], [8.921, 4.311, 17.727], [-0.077, 8.156, 17.58], [6.002, 0.457, 18.277], [6.797, 5.403, 14.851], [4.469, 9.461, 18.014], [-0.016, 2.596, 23.537], [4.907, 4.344, 21.723], [4.871, 2.584, 18.22], [2.343, 4.377, 19.422], [3.802, 6.097, 22.005], [-0.342, 4.344, 21.724], [5.246, 6.102, 23.527], [3.45, 9.824, 19.736], [8.919, 2.606, 19.809], [2.39, 7.848, 21.523], [4.906, 0.85, 21.723], [3.79, 2.598, 22.014], [0.05, 1.132, 15.977], [2.224, 0.924, 19.422], [3.633, 5.944, 19.872], [5.247, 9.595, 23.529], [7.883, 6.989, 17.652], [4.917, 7.848, 21.711], [3.452, 1.063, 17.749], [6.385, 0.849, 23.106], [6.385, 2.709, 19.494], [3.801, 9.598, 22.007], [0.487, 9.77, 16.664], [2.428, 2.599, 23.496], [2.237, 4.67, 14.923], [7.629, 4.337, 21.519], [7.593, 4.358, 19.353], [-0.005, 6.1, 23.532], [5.698, 8.215, 18.906], [2.435, 9.599, 23.479], [3.578, 2.545, 19.887], [-0.342, 0.851, 21.724], [2.377, 0.86, 21.528], [4.876, 6.117, 18.379], [5.043, 9.794, 16.033], [1.133, 4.344, 23.114], [7.678, 2.598, 23.487], [0.628, 3.78, 16.154], [-0.331, 7.847, 21.714], [6.196, 4.576, 17.536], [7.641, 7.849, 21.514], [7.684, 0.982, 19.359], [9.952, 6.318, 17.923], [8.395, 9.606, 19.744], [-0.006, 9.594, 23.53], [1.093, 5.553, 18.582], [0.717, 10.693, 18.391], [6.765, 0.642, 16.078], [3.913, 5.445, 15.446], [2.36, 5.3, 13.038], [10.27, 8.534, 14.56], [6.127, 1.822, 12.916], [2.426, 2.696, 14.56], [10.087, 8.579, 12.346], [3.423, 0.971, 15.491], [9.815, 6.334, 13.228], [7.681, 1.003, 14.034], [3.444, 7.787, 15.19], [3.934, 7.578, 17.291], [7.756, 5.477, 16.43], [0.492, 2.453, 14.691], [10.098, 4.412, 11.236], [9.58, 2.826, 13.489], [5.388, 4.141, 15.543], [3.718, 4.254, 17.926]]}, "notes_on_the_results": {"known_limit": "Where our DFT code holds a lanthanide's 4f shell in the core, it uses pslibrary's PAW files with an added f projector. That projector was set by agreement with VASP, so a repeat in VASP isn't wholly independent. "}, "run_times": ["melt and quench of 2 cells with the learned potential PET-MAD, 64 runs (162 atoms): 2,444 to 7,464 s each on 4 vCPUs (AMD EPYC, Intel Xeon).", "r²SCAN relaxation in our DFT code, 128 runs (162 atoms): 111 to 1,557 s each on 16 vCPUs (AMD EPYC, Intel Xeon).", "HSE06 single point in our DFT code, 4 runs (162 atoms): 434 to 1,188 s each on 16 vCPUs (AMD EPYC, Intel Xeon)."]}